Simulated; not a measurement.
{"formula": "AgCuHgSiSe4", "space_group": "I-4", "property": "refractive index and optical absorption", "method": {"name": "r²SCAN by independent particles, moved to HSE06's gap, without excitons, local fields, phonons or spin–orbit coupling", "program": "dft", "known_error": "In our tests on 54 crystals with direct gaps over 1.2 eV, it missed the refractive index measured below the gap by 3% on average, while Abbe numbers were about a quarter too high, and absorption near the edge was often only half the measured."}, "notes": ["The onsets share the error of HSE06's gap. In our tests on 80 compounds of Cu or Ag, HSE06 missed the measured gap by 0.35 eV on average, and was usually too narrow.", "The remaining notes are on the crystal's structure and ground state.", "The ground state's two gaps alone don't show whether spin–orbit coupling has inverted the bands.", "r²SCAN puts Cu's and Ag's filled d levels too high, so such a compound's gap is typically 0.6 to 1.1 eV too narrow, and can close."], "caution": "Some of these results are doubtful; see the notes after them.", "structure": {"cell": {"a": 5.863, "c": 11.213}, "sites": [["Ag", "2a", 0, 0, 0], ["Cu", "2b", 0, 0, 0.5], ["Hg", "2c", 0, 0.5, 0.25], ["Si", "2d", 0, 0.5, 0.75], ["Se", "8g", 0.2034, 0.2641, 0.625]], "relaxed_in": "r²SCAN", "starting_structure": "a calculated one from the Open Quantum Materials Database"}, "values": {"refractive_index_at_long_wavelengths": 3.03, "electronic_permittivity": 9.2, "refractive_index_at_589_nm": 3.21, "refractive_index_at_589_nm_by_polarisation": {"across c": 3.24, "along c": 3.15}, "birefringence_at_long_wavelengths": 0.111, "birefringence_at_589_nm": 0.088, "abbe_number": null, "onset_of_direct_absorption_at_1_per_μm_eV": 0.87, "onset_above_band_gap_eV": 0.02, "onset_of_direct_absorption_at_10_per_μm_eV": 1.84, "direct_absorption_at_589_nm_per_μm": 13, "efficiency_of_an_ideal_solar_cell_0.5_μm_thick_by_direct_absorption_percent": 26.9}, "ground_state": {"method": "r²SCAN", "program": "dft", "energy_above_hull_meV_per_atom": 8, "magnetic_order": "none"}, "notes_on_the_results": {"notes": ["Every transition is moved up by 0.68 eV, which makes the least direct gap 0.85 eV, as in HSE06. That is also its band gap.", "The transition across r²SCAN's least direct gap, at Γ, is allowed: its Kane energy 2|p|²/m is 2.6 eV, as a mean over polarisations (4.0 across c and 0.00 along c). That is summed over the 2 transitions within about 0.03 eV of the lowest. Another strong transition lies only 0.11 eV higher, and isn't counted.", "Some polarisation reaches 1 per μm at 0.86 eV, and at 0.97 eV all of them do, a spread of 0.11 eV. By axis, it is first reached at 0.86 eV across c and 0.97 eV along c.", "Up to 8 eV, the mean ε₂, smoothed, has peaks of 6.2 at 2.5 eV and 8.8 at 4.5 eV.", "Light of 589 nm lies above the direct gap, so the index there is the real part of a complex one, which we haven't tested and which can change fast with the wavelength. The mean index doesn't rise from 656 nm to 486, where it is 3.19 and 2.91, so it has no Abbe number.", "Sunlight (AM1.5G) offers 52.3 mA/cm² above the band gap of 0.85 eV, of which a film 500 nm thick on a mirror, with no reflection at its front, absorbs 51.6. With only the radiative loss of a perfect absorber with that gap, a film's efficiency would be 26.9%. That is as uncertain as the absorption near the edge.", "The shift exceeds the gap that it corrects, so the strength of the absorption near the edge is uncertain. If p, d or f levels of Hg form a band edge, spin–orbit coupling mixes them, which can shrink the spread between polarisations.", "Spin–orbit coupling, which is left out, narrows the least direct gap by 0.07 eV, and may move the onsets by as much."]}, "run_times": {"this_property": ["HSE06 single point with band energies, 2 runs (8 atoms, 75 k-points): 43 s (bands at 3 k-points) and 83 s (bands at 2 k-points) on 16 vCPUs (AMD EPYC).", "HSE06 single point (8 atoms, 75 k-points): 56 s on 16 vCPUs (Intel Xeon).", "r²SCAN single point with independent-particle optics, 2 runs (8 atoms, 200 k-points): 30 s (1 k-point for the optics, 11 empty bands) and 6.3 min (36 empty bands) on 4 vCPUs (Intel Xeon).", "Together these used 76 vCPU-minutes."]}}